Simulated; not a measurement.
{"formula": "Ag3IrBr7", "space_group": "Cm", "property": "plasma frequency and Fermi velocity", "method": {"name": "r²SCAN+rVV10", "program": "The DFT code and BoltzTraP2 26.3.1", "known_error": "In our tests on 28 metals, its plasma frequencies missed the measured ones by 13% in the median and were mostly too high, most of all in the magnets Fe and FeSn, at 1.7 and 2.6 times the measured."}, "notes": ["BoltzTraP2 interpolated the bands from 554 irreducible k-points. The sums over the Fermi surface are at 300 K, without spin–orbit coupling. The plasma frequency is Drude's, unscreened. All electrons are taken to have one mean free path λ, which isn't calculated. Correlations that make electrons heavier are left out.", "These are the figures of the magnetic order that is given, and can change much with that order.", "The remaining notes are on the crystal's structure and ground state.", "Without a U, r²SCAN+rVV10 can turn an insulating oxide or halide with moments into a metal.", "r²SCAN+rVV10 can give a metal moments that are too large, or that the real one lacks, and can choose the wrong order."], "caution": "The crystal's structure or ground state is in some doubt; see the notes after the results.", "structure": {"cell": {"a": 12.181, "b": 7.951, "c": 7.003, "beta": 114.75}, "sites": [["Ag", "2a", 0, 0, 0], ["Ag", "4b", 0.0417, 0.2855, 0.4989], ["Ir", "2a", 0.5357, 0, 0.9932], ["Br", "2a", 0.3897, 0, 0.154], ["Br", "2a", 0.6762, 0, 0.81], ["Br", "2a", 0.9425, 0, 0.3381], ["Br", "4b", 0.1588, 0.2796, 0.238], ["Br", "4b", 0.4142, 0.2224, 0.7448]], "relaxed_in": "r²SCAN+rVV10", "starting_structure": "a calculated one from the Alexandria database"}, "values": {"plasma_frequency_eV": 0.4, "rms_fermi_velocity_1e5_m_per_s": 0.88, "resistivity_times_mean_free_path_1e-16_ohm_m2": 292, "lowest_plasma_frequency_eV": 0.26, "highest_plasma_frequency_eV": 0.48, "resistivity_times_mean_free_path_along_best_axis_1e-16_ohm_m2": 231, "resistivity_times_mean_free_path_along_worst_axis_1e-16_ohm_m2": 601, "spin_polarisation_of_current_percent": -33}, "ground_state": {"method": "r²SCAN+rVV10", "program": "dft", "energy_above_hull_meV_per_atom": 56, "magnetic_order": "ferromagnetic", "kind_of_order_is_decided_in_this_method": false}, "notes_on_the_results": {"notes": ["The plasma frequency is 0.48 eV along b, 0.44 at 11° from [10−1] and 0.26 at 21° from [101], with a root mean square of 0.40.", "The resistivity times λ is 231 × 10⁻¹⁶ Ω m² along b, 234 at 16° from [10−1] and 601 at 17° from [101], with a harmonic mean of 292.", "The mean plasma frequency is 0.23 eV for the majority spin and 0.33 eV for the minority spin, which add in squares. In these sums the two spins have 0.11 and 0.11 states per eV and atom, with root-mean-square velocities of 0.74 and 1.00 × 10⁵ m/s. With one relaxation time, the current's spin polarisation is 33%, in favour of the minority spin.", "The remaining notes are on the crystal's structure and ground state.", "The magnetic order is undecided, since a rougher run with opposed spins, which are slight within the atomic spheres, ended near or below parallel spins and wasn't followed up.", "The ground state's Fermi level lies about 0.3 eV below a gap of about 1.5 eV, with 1 hole between them for every 11 atoms.", "Spin–orbit coupling takes the ground state's density of states at the Fermi level from 0.31 to 0.43 per eV per atom."]}, "run_times": {"this_property": ["r²SCAN+rVV10 single point with band energies, 5 runs (11 atoms, 294 k-points, spin-polarised): from 39 s (bands at 196 k-points) to 2.1 min (bands at 554 k-points) on 16 vCPUs, summing to 6.9 min.", "BoltzTraP2, band interpolation and Boltzmann transport, 3 runs (11 atoms, 8 bands): from 3 s (76 irreducible k-points) to 3 s (554 irreducible k-points) on 4 vCPUs (AMD EPYC), summing to 9 s.", "Together these used 1.9 vCPU-hours."]}}